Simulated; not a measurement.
{"material": "Al₀.₈₇₅Ga₀.₁₂₅As₀.₀₆₂₅Sb₀.₉₃₇₅/Zn₀.₅Mg₀.₅S₀.₂₅Te₀.₇₅ on GaSb(110)", "family": "junctions between semiconductors of different families", "design": {"substrate": "GaSb", "face": "110", "first": "Al0.875Ga0.125As0.0625Sb0.9375", "second": "Zn0.5Mg0.5S0.25Te0.75"}, "junction": "Al₀.₈₇₅Ga₀.₁₂₅As₀.₀₆₂₅Sb₀.₉₃₇₅/Zn₀.₅Mg₀.₅S₀.₂₅Te₀.₇₅ on GaSb(110)", "substrate": "GaSb", "face": "110", "method": "VASP. Each layer is strained to the substrate's lattice and relaxed in r²SCAN+rVV10. Its band edges are HSE06's, plus the shift that spin–orbit coupling gives the valence edge in r²SCAN. A superlattice of the two, relaxed in r²SCAN, lines them up. An alloy's conduction edge is the centre of its lowest unfolded valley. Its valence edge comes from the centre of its cell's three top levels, split again by the standard three-band formula, with its parents' calculated splitting under this strain and the cell's own strength of spin–orbit coupling.", "check_against_measurements": {"summary": "Against 14 measured junctions between families, the barrier for holes missed by 0.38 eV on average and by up to 0.75. Ten have germanium or its tin alloy as one side, six of them from one laboratory, and all ten steps came out too large in size. Only two join a III–V to a II–VI, and both came out about 0.2 eV too small. The other two, with silicon and copper chloride, came out 0.6 eV too small, and silicon-rich layers were left out of these rules after that was seen. Ten were measured on (001), where the offset depends on the interface's make-up, and all were calculated on (110). Barriers for electrons missed by 0.34 on average, their changes were no better than predicting none, and the gaps weren't scored.", "properties": {"barrier for holes": {"bar": "missed, with values 0.38 eV off on average against a bar of 0.34, though its error in a change is 0.17 where predicting no change has 0.49", "least_change_taken_as_resolved": "0.65 eV"}}, "failed": {"barrier for electrons": "an error in a change of 0.34 eV, against a bar of 0.17 and 0.33 for predicting no change"}}, "limits": "The atoms are at rest and the interfaces abrupt. Each layer is taken as coherent and uniform, whether or not it could be grown so. This method's gaps are mostly too small, by up to about 0.3 eV in cubic III–V compounds, 0.5 in cubic II–VI ones and 0.9 in ZnO, so it can close a narrow gap that is really open. Real interfaces between families mix and dope each other, which is left out. Against the centre of the top levels in cells of 256 atoms, in r²SCAN without spin–orbit coupling, an alloy's valence edge was mostly within 0.04 eV, but up to 0.12 too low in alloys of very unlike anions, whose highest, partly localised level lay up to 0.18 above it. The small cell also mixes the valleys, so the conduction edge can lie 0.3 eV above the cell's lowest level, and is then uncertain by about 0.1.", "definition": "A barrier is the step in energy that a carrier meets in passing from the first layer into the second, as the mean of the superlattice's two interfaces. For electrons it is the second layer's conduction edge less the first's, and for holes the first layer's valence edge less the second's.", "barriers_eV": {"HSE06": {"electrons": -0.213, "holes": 1.041}, "HSE06 with spin–orbit coupling": {"electrons": -0.213, "holes": 1.03}}, "alignment_as_calculated": "of type II, with electrons in the second layer and holes in the first, whose edges lie 1.23 eV apart, though its smaller barrier is near enough to zero for the method's error to change the type", "first_layer": {"material": "Al0.875Ga0.125As0.0625Sb0.9375", "cell": "one special quasirandom structure of 32 atoms", "unstrained_a_by_Vegards_law_A": 6.127, "mean_strain_in_plane_percent": -0.29, "strain_along_growth_axis_percent": 0.2, "mean_tensile_stress_in_plane_GPa": -0.4, "mean_bond_lengths_A": {"Al–As": 2.512, "Al–Sb": 2.661, "Ga–Sb": 2.648}, "band_gap_eV": {"HSE06": 1.639, "HSE06 with spin–orbit coupling": 1.441}, "HSE06_valleys_above_conduction_edge_eV": {"Δ": [0.03, 0.02, 0.0], "X": [0.04, 0.04, 0.02], "L": [0.16, 0.16, 0.1, 0.12], "Γ": [0.39]}, "splitting_of_top_two_valence_bands_from_its_parents_under_this_strain_eV": 0.025, "small_cells_own_highest_level_above_the_valence_edge_eV": 0.001, "structure_before_relaxing": {"cell_A": [[8.639, 0.0, 0.0], [0.0, 12.218, 0.0], [0.0, 0.0, 8.68]], "symbols": ["Al", "As", "Al", "Sb", "Al", "Sb", "Ga", "Sb", "Al", "Sb", "Al", "Sb", "Al", "Sb", "Al", "Sb", "Al", "Sb", "Al", "Sb", "Al", "Sb", "Al", "Sb", "Al", "Sb", "Al", "Sb", "Ga", "Sb", "Al", "Sb"], "positions_A": [[0.0, 0.0, 1.085], [0.0, 1.527, 3.255], [2.16, 3.054, 3.255], [2.16, 4.582, 1.085], [0.0, 0.0, 5.425], [0.0, 1.527, 7.595], [2.16, 3.054, 7.595], [2.16, 4.582, 5.425], [0.0, 6.109, 1.085], [0.0, 7.636, 3.255], [2.16, 9.164, 3.255], [2.16, 10.691, 1.085], [0.0, 6.109, 5.425], [0.0, 7.636, 7.595], [2.16, 9.164, 7.595], [2.16, 10.691, 5.425], [4.32, 0.0, 1.085], [4.32, 1.527, 3.255], [6.48, 3.054, 3.255], [6.48, 4.582, 1.085], [4.32, 0.0, 5.425], [4.32, 1.527, 7.595], [6.48, 3.054, 7.595], [6.48, 4.582, 5.425], [4.32, 6.109, 1.085], [4.32, 7.636, 3.255], [6.48, 9.164, 3.255], [6.48, 10.691, 1.085], [4.32, 6.109, 5.425], [4.32, 7.636, 7.595], [6.48, 9.164, 7.595], [6.48, 10.691, 5.425]]}, "structure_after_relaxing": {"cell_A": [[8.639, 0.0, 0.0], [0.0, 12.218, 0.0], [0.0, 0.0, 8.683]], "symbols": ["Al", "As", "Al", "Sb", "Al", "Sb", "Ga", "Sb", "Al", "Sb", "Al", "Sb", "Al", "Sb", "Al", "Sb", "Al", "Sb", "Al", "Sb", "Al", "Sb", "Al", "Sb", "Al", "Sb", "Al", "Sb", "Ga", "Sb", "Al", "Sb"], "positions_A": [[0.003, 0.094, 1.19], [-0.0, 1.528, 3.258], [2.055, 2.968, 3.258], [2.143, 4.54, 1.1], [0.003, 0.096, 5.321], [0.008, 1.526, 7.595], [2.156, 3.06, 7.594], [2.149, 4.55, 5.414], [0.002, 6.104, 1.082], [0.002, 7.631, 3.255], [2.162, 9.165, 3.259], [2.14, 10.715, 1.102], [0.001, 6.109, 5.43], [-0.0, 7.637, 7.598], [2.147, 9.19, 7.594], [2.137, 10.719, 5.409], [4.316, 0.007, 1.09], [4.32, 1.535, 3.257], [6.584, 2.97, 3.259], [6.497, 4.548, 1.109], [4.316, 0.007, 5.422], [4.312, 1.533, 7.597], [6.483, 3.061, 7.597], [6.491, 4.556, 5.407], [4.318, 6.076, 1.097], [4.319, 7.621, 3.261], [6.478, 9.167, 3.258], [6.499, 10.72, 1.1], [4.318, 6.079, 5.412], [4.32, 7.625, 7.589], [6.492, 9.191, 7.594], [6.502, 10.723, 5.411]]}}, "second_layer": {"material": "Zn0.5Mg0.5S0.25Te0.75", "cell": "one special quasirandom structure of 32 atoms", "unstrained_a_by_Vegards_law_A": 6.079, "mean_strain_in_plane_percent": 0.49, "strain_along_growth_axis_percent": -0.51, "mean_tensile_stress_in_plane_GPa": 0.5, "mean_bond_lengths_A": {"Mg–S": 2.503, "Mg–Te": 2.77, "Zn–S": 2.396, "Zn–Te": 2.647}, "band_gap_eV": {"HSE06": 2.467, "HSE06 with spin–orbit coupling": 2.258}, "HSE06_valleys_above_conduction_edge_eV": {"Γ": [0.0], "X": [0.77, 0.76, 0.71], "Δ": [0.9, 0.9, 0.81], "L": [0.87, 0.91, 0.84, 0.91]}, "splitting_of_top_two_valence_bands_from_its_parents_under_this_strain_eV": 0.034, "small_cells_own_highest_level_above_the_valence_edge_eV": 0.041, "structure_before_relaxing": {"cell_A": [[8.639, 0.0, 0.0], [0.0, 12.218, 0.0], [0.0, 0.0, 8.572]], "symbols": ["Zn", "Te", "Zn", "Te", "Mg", "Te", "Mg", "S", "Zn", "Te", "Zn", "Te", "Zn", "Te", "Zn", "S", "Mg", "Te", "Mg", "Te", "Mg", "Te", "Mg", "Te", "Zn", "S", "Zn", "Te", "Mg", "Te", "Mg", "S"], "positions_A": [[0.0, 0.0, 1.071], [0.0, 1.527, 3.214], [2.16, 3.054, 3.214], [2.16, 4.582, 1.071], [0.0, 0.0, 5.357], [0.0, 1.527, 7.5], [2.16, 3.054, 7.5], [2.16, 4.582, 5.357], [0.0, 6.109, 1.071], [0.0, 7.636, 3.214], [2.16, 9.164, 3.214], [2.16, 10.691, 1.071], [0.0, 6.109, 5.357], [0.0, 7.636, 7.5], [2.16, 9.164, 7.5], [2.16, 10.691, 5.357], [4.32, 0.0, 1.071], [4.32, 1.527, 3.214], [6.48, 3.054, 3.214], [6.48, 4.582, 1.071], [4.32, 0.0, 5.357], [4.32, 1.527, 7.5], [6.48, 3.054, 7.5], [6.48, 4.582, 5.357], [4.32, 6.109, 1.071], [4.32, 7.636, 3.214], [6.48, 9.164, 3.214], [6.48, 10.691, 1.071], [4.32, 6.109, 5.357], [4.32, 7.636, 7.5], [6.48, 9.164, 7.5], [6.48, 10.691, 5.357]]}, "structure_after_relaxing": {"cell_A": [[8.639, 0.0, 0.0], [0.0, 12.218, 0.0], [0.0, 0.0, 8.553]], "symbols": ["Zn", "Te", "Zn", "Te", "Mg", "Te", "Mg", "S", "Zn", "Te", "Zn", "Te", "Zn", "Te", "Zn", "S", "Mg", "Te", "Mg", "Te", "Mg", "Te", "Mg", "Te", "Zn", "S", "Zn", "Te", "Mg", "Te", "Mg", "S"], "positions_A": [[0.082, -0.055, 1.139], [0.098, 1.474, 3.264], [2.107, 3.191, 3.357], [2.194, 4.718, 1.184], [0.003, -0.432, 5.301], [0.043, 1.364, 7.472], [2.132, 3.242, 7.3], [2.109, 4.644, 5.246], [0.036, 6.234, 1.114], [0.025, 7.7, 3.293], [2.285, 9.111, 3.332], [2.151, 10.556, 1.092], [0.19, 6.025, 5.309], [0.104, 7.613, 7.415], [2.166, 9.223, 7.332], [2.176, 10.481, 5.304], [4.313, 0.029, 1.107], [4.208, 1.59, 3.334], [6.508, 3.076, 3.195], [6.44, 4.835, 1.082], [4.267, -0.375, 5.305], [4.272, 1.487, 7.368], [6.503, 3.072, 7.473], [6.522, 4.76, 5.329], [4.279, 6.394, 1.28], [4.293, 7.775, 3.236], [6.344, 9.086, 3.351], [6.55, 10.625, 1.182], [4.098, 6.16, 5.133], [4.246, 7.659, 7.49], [6.501, 9.233, 7.3], [6.428, 10.557, 5.23]]}}, "superlattice_before_relaxing": {"cell_A": [[8.639, 0.0, 0.0], [0.0, 12.218, 0.0], [0.0, 0.0, 34.471]], "symbols": ["Al", "As", "Al", "Sb", "Al", "Sb", "Ga", "Sb", "Al", "Sb", "Al", "Sb", "Al", "Sb", "Al", "Sb", "Al", "Sb", "Al", "Sb", "Al", "Sb", "Al", "Sb", "Al", "Sb", "Al", "Sb", "Ga", "Sb", "Al", "Sb", "Al", "As", "Al", "Sb", "Al", "Sb", "Ga", "Sb", "Al", "Sb", "Al", "Sb", "Al", "Sb", "Al", "Sb", "Al", "Sb", "Al", "Sb", "Al", "Sb", "Al", "Sb", "Al", "Sb", "Al", "Sb", "Ga", "Sb", "Al", "Sb", "Zn", "Te", "Zn", "Te", "Mg", "Te", "Mg", "S", "Zn", "Te", "Zn", "Te", "Zn", "Te", "Zn", "S", "Mg", "Te", "Mg", "Te", "Mg", "Te", "Mg", "Te", "Zn", "S", "Zn", "Te", "Mg", "Te", "Mg", "S", "Zn", "Te", "Zn", "Te", "Mg", "Te", "Mg", "S", "Zn", "Te", "Zn", "Te", "Zn", "Te", "Zn", "S", "Mg", "Te", "Mg", "Te", "Mg", "Te", "Mg", "Te", "Zn", "S", "Zn", "Te", "Mg", "Te", "Mg", "S"], "positions_A": [[0.003, 0.094, 1.19], [8.639, 1.528, 3.258], [2.055, 2.968, 3.258], [2.143, 4.54, 1.1], [0.003, 0.096, 5.321], [0.008, 1.526, 7.595], [2.156, 3.06, 7.594], [2.149, 4.55, 5.414], [0.002, 6.104, 1.082], [0.002, 7.631, 3.255], [2.162, 9.165, 3.259], [2.14, 10.715, 1.102], [0.001, 6.109, 5.43], [8.639, 7.637, 7.598], [2.147, 9.19, 7.594], [2.137, 10.719, 5.409], [4.316, 0.007, 1.09], [4.32, 1.535, 3.257], [6.584, 2.97, 3.259], [6.497, 4.548, 1.109], [4.316, 0.007, 5.422], [4.312, 1.533, 7.597], [6.483, 3.061, 7.597], [6.491, 4.556, 5.407], [4.318, 6.076, 1.097], [4.319, 7.621, 3.261], [6.478, 9.167, 3.258], [6.499, 10.72, 1.1], [4.318, 6.079, 5.412], [4.32, 7.625, 7.589], [6.492, 9.191, 7.594], [6.502, 10.723, 5.411], [0.003, 0.094, 9.873], [8.639, 1.528, 11.94], [2.055, 2.968, 11.941], [2.143, 4.54, 9.782], [0.003, 0.096, 14.003], [0.008, 1.526, 16.277], [2.156, 3.06, 16.277], [2.149, 4.55, 14.096], [0.002, 6.104, 9.765], [0.002, 7.631, 11.938], [2.162, 9.165, 11.941], [2.14, 10.715, 9.785], [0.001, 6.109, 14.113], [8.639, 7.637, 16.281], [2.147, 9.19, 16.277], [2.137, 10.719, 14.092], [4.316, 0.007, 9.773], [4.32, 1.535, 11.939], [6.584, 2.97, 11.942], [6.497, 4.548, 9.792], [4.316, 0.007, 14.105], [4.312, 1.533, 16.28], [6.483, 3.061, 16.279], [6.491, 4.556, 14.089], [4.318, 6.076, 9.78], [4.319, 7.621, 11.944], [6.478, 9.167, 11.941], [6.499, 10.72, 9.782], [4.318, 6.079, 14.095], [4.32, 7.625, 16.271], [6.492, 9.191, 16.276], [6.502, 10.723, 14.094], [0.082, 12.163, 18.504], [0.098, 1.474, 20.629], [2.107, 3.191, 20.722], [2.194, 4.718, 18.549], [0.003, 11.786, 22.666], [0.043, 1.364, 24.837], [2.132, 3.242, 24.665], [2.109, 4.644, 22.611], [0.036, 6.234, 18.479], [0.025, 7.7, 20.658], [2.285, 9.111, 20.697], [2.151, 10.556, 18.457], [0.19, 6.025, 22.674], [0.104, 7.613, 24.78], [2.166, 9.223, 24.697], [2.176, 10.481, 22.669], [4.313, 0.029, 18.473], [4.208, 1.59, 20.699], [6.508, 3.076, 20.56], [6.44, 4.835, 18.447], [4.267, 11.843, 22.67], [4.272, 1.487, 24.733], [6.503, 3.072, 24.838], [6.522, 4.76, 22.694], [4.279, 6.394, 18.645], [4.293, 7.775, 20.601], [6.344, 9.086, 20.717], [6.55, 10.625, 18.547], [4.098, 6.16, 22.498], [4.246, 7.659, 24.855], [6.501, 9.233, 24.665], [6.428, 10.557, 22.595], [0.082, 12.163, 27.057], [0.098, 1.474, 29.182], [2.107, 3.191, 29.275], [2.194, 4.718, 27.102], [0.003, 11.786, 31.219], [0.043, 1.364, 33.39], [2.132, 3.242, 33.218], [2.109, 4.644, 31.164], [0.036, 6.234, 27.032], [0.025, 7.7, 29.211], [2.285, 9.111, 29.25], [2.151, 10.556, 27.01], [0.19, 6.025, 31.227], [0.104, 7.613, 33.333], [2.166, 9.223, 33.25], [2.176, 10.481, 31.222], [4.313, 0.029, 27.026], [4.208, 1.59, 29.252], [6.508, 3.076, 29.113], [6.44, 4.835, 27.0], [4.267, 11.843, 31.223], [4.272, 1.487, 33.286], [6.503, 3.072, 33.391], [6.522, 4.76, 31.247], [4.279, 6.394, 27.198], [4.293, 7.775, 29.154], [6.344, 9.086, 29.27], [6.55, 10.625, 27.1], [4.098, 6.16, 31.051], [4.246, 7.659, 33.408], [6.501, 9.233, 33.218], [6.428, 10.557, 31.148]]}, "superlattice_after_relaxing": {"cell_A": [[8.639, 0.0, 0.0], [0.0, 12.218, 0.0], [0.0, 0.0, 34.471]], "symbols": ["Al", "As", "Al", "Sb", "Al", "Sb", "Ga", "Sb", "Al", "Sb", "Al", "Sb", "Al", "Sb", "Al", "Sb", "Al", "Sb", "Al", "Sb", "Al", "Sb", "Al", "Sb", "Al", "Sb", "Al", "Sb", "Ga", "Sb", "Al", "Sb", "Al", "As", "Al", "Sb", "Al", "Sb", "Ga", "Sb", "Al", "Sb", "Al", "Sb", "Al", "Sb", "Al", "Sb", "Al", "Sb", "Al", "Sb", "Al", "Sb", "Al", "Sb", "Al", "Sb", "Al", "Sb", "Ga", "Sb", "Al", "Sb", "Zn", "Te", "Zn", "Te", "Mg", "Te", "Mg", "S", "Zn", "Te", "Zn", "Te", "Zn", "Te", "Zn", "S", "Mg", "Te", "Mg", "Te", "Mg", "Te", "Mg", "Te", "Zn", "S", "Zn", "Te", "Mg", "Te", "Mg", "S", "Zn", "Te", "Zn", "Te", "Mg", "Te", "Mg", "S", "Zn", "Te", "Zn", "Te", "Zn", "Te", "Zn", "S", "Mg", "Te", "Mg", "Te", "Mg", "Te", "Mg", "Te", "Zn", "S", "Zn", "Te", "Mg", "Te", "Mg", "S"], "positions_A": [[0.013, 0.112, 1.303], [8.643, 1.641, 3.28], [2.057, 3.083, 3.252], [2.136, 4.574, 1.052], [0.002, 0.198, 5.333], [0.007, 1.633, 7.606], [2.154, 3.171, 7.611], [2.147, 4.651, 5.422], [0.023, 6.146, 1.145], [-0.003, 7.74, 3.259], [2.164, 9.255, 3.253], [2.135, 10.746, 1.064], [-0.001, 6.21, 5.428], [8.64, 7.748, 7.592], [2.149, 9.299, 7.594], [2.141, 10.824, 5.403], [4.317, 0.011, 1.187], [4.322, 1.652, 3.26], [6.588, 3.097, 3.274], [6.508, 4.621, 1.11], [4.318, 0.116, 5.419], [4.311, 1.643, 7.595], [6.483, 3.169, 7.621], [6.493, 4.655, 5.436], [4.301, 6.09, 1.178], [4.324, 7.724, 3.27], [6.477, 9.282, 3.255], [6.517, 10.777, 1.074], [4.319, 6.176, 5.419], [4.319, 7.733, 7.596], [6.49, 9.298, 7.609], [6.499, 10.826, 5.424], [0.004, 0.195, 9.872], [8.639, 1.643, 11.925], [2.057, 3.08, 11.954], [2.142, 4.661, 9.801], [-0.001, 0.251, 14.0], [-0.009, 1.618, 16.303], [2.162, 3.13, 16.266], [2.137, 4.669, 14.119], [0.004, 6.229, 9.765], [0.005, 7.768, 11.932], [2.167, 9.298, 11.97], [2.143, 10.821, 9.792], [0.001, 6.241, 14.093], [8.642, 7.691, 16.291], [2.143, 9.217, 16.212], [2.136, 10.872, 14.123], [4.315, 0.113, 9.76], [4.32, 1.647, 11.915], [6.583, 3.08, 11.934], [6.497, 4.674, 9.803], [4.322, 0.159, 14.1], [4.334, 1.664, 16.27], [6.479, 3.191, 16.251], [6.508, 4.675, 14.071], [4.316, 6.203, 9.8], [4.316, 7.74, 11.979], [6.474, 9.294, 11.981], [6.496, 10.825, 9.804], [4.322, 6.176, 14.123], [4.314, 7.711, 16.298], [6.496, 9.222, 16.252], [6.504, 10.861, 14.142], [0.034, 12.204, 18.345], [0.099, 1.356, 20.607], [2.104, 3.088, 20.71], [2.191, 4.639, 18.545], [0.022, 11.678, 22.649], [0.034, 1.265, 24.815], [2.133, 3.12, 24.645], [2.116, 4.541, 22.603], [0.033, 6.174, 18.392], [0.029, 7.578, 20.644], [2.284, 8.998, 20.719], [2.117, 10.544, 18.522], [0.189, 5.919, 22.669], [0.095, 7.506, 24.778], [2.164, 9.115, 24.692], [2.191, 10.383, 22.674], [4.303, -0.006, 18.425], [4.198, 1.466, 20.717], [6.502, 2.926, 20.541], [6.441, 4.719, 18.43], [4.294, 11.731, 22.69], [4.272, 1.374, 24.753], [6.491, 2.968, 24.837], [6.523, 4.635, 22.66], [4.278, 6.37, 18.535], [4.294, 7.669, 20.591], [6.352, 8.964, 20.72], [6.536, 10.57, 18.56], [4.112, 6.049, 22.479], [4.242, 7.544, 24.838], [6.488, 9.119, 24.662], [6.446, 10.448, 22.591], [0.072, 12.073, 27.044], [0.095, 1.359, 29.198], [2.106, 3.086, 29.259], [2.193, 4.596, 27.073], [0.028, 11.626, 31.211], [0.046, 1.272, 33.349], [2.14, 3.121, 33.147], [2.121, 4.554, 31.124], [0.037, 6.121, 27.029], [0.026, 7.587, 29.207], [2.289, 9.002, 29.23], [2.141, 10.459, 27.0], [0.187, 5.92, 31.234], [0.106, 7.554, 33.337], [2.157, 9.267, 33.365], [2.198, 10.352, 31.207], [4.296, -0.066, 27.056], [4.212, 1.477, 29.307], [6.508, 2.965, 29.13], [6.442, 4.711, 27.002], [4.293, 11.691, 31.244], [4.269, 1.311, 33.343], [6.489, 2.938, 33.404], [6.511, 4.653, 31.266], [4.278, 6.274, 27.181], [4.297, 7.665, 29.129], [6.348, 8.98, 29.238], [6.537, 10.534, 27.078], [4.108, 6.069, 31.03], [4.223, 7.579, 33.392], [6.486, 9.181, 33.248], [6.444, 10.426, 31.124]]}, "run_times": ["r²SCAN+rVV10 relaxation of a strained layer in VASP, 2 runs (32 atoms): 1,311 to 5,913 s each on 16 vCPUs (AMD EPYC).", "r²SCAN and HSE06 levels of a strained layer in VASP, 2 runs (32 atoms): 782 to 1,781 s each on 16 vCPUs (AMD EPYC).", "r²SCAN levels of a strained layer, without and with spin–orbit coupling, in VASP, 2 runs (32 atoms): 543 to 883 s each on 16 vCPUs (AMD EPYC).", "r²SCAN relaxation of the superlattice in VASP (128 atoms): 3,017 s on 60 vCPUs (AMD EPYC)."]}